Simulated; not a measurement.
{"formula": "PrPt2", "space_group": "Fd-3m", "property": "relaxed structure and ground state", "method": {"name": "vdW-DF2", "program": "VASP 6.6.1", "in_general": "The crystal is relaxed with density functional theory in VASP, a plane-wave PAW code, using vdW-DF2, a nonlocal van der Waals functional, with spin. DFT starts from a learned potential's guess (PET-MAD or PET-OMat) where that lies near the starting structure, and from the starting structure too where the guess goes far. A few collinear magnetic orders are tried wherever a moment survives, and the relaxation keeps the starting symmetry unless such an order lowers it. All this is at 0 K, for perfectly ordered crystals, without zero-point energy, spin–orbit coupling or a Hubbard U. VASP gives the energies, forces and stresses, and our own optimiser moves the atoms and the cell, with the stress corrected for the finite cutoff.", "caveats": ["Holding 4f in the core can leave false steps in formation energy against La and Lu, which keep it in the valence. We haven't measured them in vdW-DF2. A frozen 4f shell overstates the lanthanides' contraction. In our r²SCAN tests against measured cells, insulators' volumes were typically 2% too large with Pr or Nd and 1 to 2% too small with Dy to Tm, against 0.5% too large with Y, La or Lu.", "Our PAW files hold the 4f electrons of Pr in the core, as those of a trivalent ion, so its 4f moments and levels are left out unless a method treats that shell by name."]}, "notes": ["Pr is calculated as trivalent, with its 4f electrons held in the core, so their moment and levels are left out.", "Holding 4f in the core can leave false steps in formation energy against La and Lu, which keep it in the valence. We haven't measured them in vdW-DF2. A frozen 4f shell overstates the lanthanides' contraction. In our r²SCAN tests against measured cells, insulators' volumes were typically 2% too large with Pr or Nd and 1 to 2% too small with Dy to Tm, against 0.5% too large with Y, La or Lu."], "values": {"volume_Å3_per_atom": 22.03, "density_g_per_cm3": 13.35, "formation_energy_eV_per_atom": -1.063, "band_gap_eV": 0.0, "magnetic_order_without_4f_moments": "none"}, "structure": {"origin_choice": 2, "cell": {"a": 8.086}, "sites": [["Pr", "8a", 0.125, 0.125, 0.125], ["Pt", "16d", 0.5, 0.5, 0.5]], "relaxed_in": "vdW-DF2", "starting_structure": "a measured one from the Crystallography Open Database", "before_relaxation": {"space_group": "Fd-3m", "origin_choice": 2, "cell": {"a": 7.709}, "sites": [["Pr", "8a", 0.125, 0.125, 0.125], ["Pt", "16d", 0.5, 0.5, 0.5]]}}, "measured": ["Measured at an unlisted temperature: a = 7.709 Å (Cryst. Electr. Field Eff. f-Electron Magn., Proc. 4th Int. Conf. 1981, 13, 1982; COD 1538203). The relaxed volume is 15.4% larger."], "notes_on_the_results": {"notes": ["Relaxed PrPt₂: space group Fd-3m, 6 atoms in the primitive cell, 22.03 Å³ per atom, 13.35 g/cm³", "Neighbours: Pr has 12 Pt at 3.35 Å and 4 Pr at 3.50 Å. Pt has 6 Pt at 2.86 Å and 6 Pr at 3.35 Å [icosahedron].", "Formation energy: −1.063 eV per atom, from double hcp Pr (space group P6_3/mmc) and fcc Pt (space group Fm-3m).", "Magnetism: no moments. No lower state came from starting with parallel spins. Pr's 4f moment is left out, since its 4f electrons are held in the core.", "Band gap (vdW-DF2): none, so it is a metal. The density of states at the Fermi level, averaged over about 0.1 eV, is 0.35 per eV per atom."]}, "run_times": {"this_calculation": ["The learned potential PET-OMat, first guess at the structure, which DFT may not use (6 atoms): 7 s on 4 vCPUs (Intel Xeon).", "VASP, vdW-DF2 single point, 4 runs (6 atoms): from 29 s (7×7×7 k-mesh) to 52 s (6×6×6 k-mesh, spin-polarised, light settings) on 16 vCPUs, summing to 2.6 min.", "The learned potential PET-OMat, finite-difference Hessian to precondition DFT's relaxation (6 atoms): 9 s on 4 vCPUs (AMD EPYC).", "VASP, vdW-DF2 relaxation (6 atoms, 6×6×6 k-mesh, 3 steps): 91 s on 16 vCPUs (AMD EPYC).", "VASP, vdW-DF2 single point with band energies (6 atoms, 7×7×7 k-mesh, bands at 47 k-points): 67 s on 16 vCPUs (AMD EPYC).", "Together these used 85 vCPU-minutes."]}}